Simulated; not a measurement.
{"formula": "CsYHgSe3", "space_group": "Cmcm", "property": "an insulator's gap by self-consistent GW, the same whatever the starting functional", "method": {"name": "QSGW, starting from the crystal as relaxed in r²SCAN+rVV10", "program": "VASP 6.6.1; our DFT code", "as_run": ["QSGW, by VASP on top of our DFT code's G₀W₀, on the structure that r²SCAN+rVV10 relaxed in our DFT code, without spin–orbit coupling or phonons. Starting from HSE06, the levels and orbitals are iterated in both G and the screening."], "by_quantity": ["band gap, least direct gap: QSGW"], "in_general": "Quasiparticle self-consistent GW iterates the levels and orbitals until they reproduce themselves, so it doesn't depend on the starting functional. Its screening lacks the attraction between electrons and holes and is too weak, so its gaps were 0.55 eV wider than measured ones on average over 154 crystals (Großmann and colleagues, 2025). Spin–orbit coupling and phonons, which both narrow gaps, are left out. Our DFT code calculates the first step and VASP the further cycles. Our own scripts extrapolate the first step in plane waves and k-points, add the cycles' change, corrected for their coarse mesh, and interpolate onto denser bands."}, "notes": ["QSGW, by VASP on top of our DFT code's G₀W₀, on the structure that r²SCAN+rVV10 relaxed in our DFT code, without spin–orbit coupling or phonons. Starting from HSE06, the levels and orbitals are iterated in both G and the screening."], "values": {"band_gap_by_QSGW_in_eV": 3.27, "least_direct_gap_by_QSGW_in_eV": 3.27}, "structure": {"cell": {"a": 4.237, "b": 15.836, "c": 11.044}, "sites": [["Cs", "4c", 0, 0.2563, 0.25], ["Y", "4a", 0, 0, 0], ["Hg", "4c", 0, 0.549, 0.25], ["Se", "4c", 0, 0.9401, 0.25], ["Se", "8f", 0, 0.3777, 0.5401]], "relaxed_in": "r²SCAN+rVV10", "starting_structure": "a measured one from the Crystallography Open Database"}, "notes_on_the_results": {"notes": ["Band gap by QSGW: 3.27 eV, direct, at Γ.", "Between the two edge states HSE06 gives a gap of 2.36 eV, one step of GW from it gives 3.00 and QSGW gives 3.27.", "Spin–orbit coupling narrows r²SCAN's gap by 0.09 eV, which isn't included."], "on_the_method": {"caveats": ["The numerical error is about ±0.09 eV, its largest part from the first step's extrapolations."], "uncertainty_of_the_calculation": {"band gap": "0.09 eV"}}}, "run_times": {"this_calculation": ["Our DFT code, G₀W₀@HSE06 quasiparticle energies with their ground state, 2 runs (12 atoms, 929 bands, 100 eV screening cutoff): 40 s (10 k-points) and 2.2 min (20 k-points) on 16 vCPUs (Intel Xeon).", "Our DFT code, G₀W₀@r²SCAN quasiparticle energies with their ground state, 2 runs (12 atoms, 4 k-points): 35 s (929 bands, 100 eV screening cutoff) and 75 s (993 bands, 105 eV screening cutoff) on 4 vCPUs (AMD EPYC).", "Our DFT code, G₀W₀@r²SCAN quasiparticle energies with their ground state (12 atoms, 4 k-points, 1,871 bands, 165 eV screening cutoff): 49 s on 16 vCPUs (AMD EPYC).", "Our DFT code, G₀W₀@r²SCAN quasiparticle energies with their ground state (12 atoms, 4 k-points, 3,615 bands, 260 eV screening cutoff): 97 s on 60 vCPUs (AMD EPYC).", "Our DFT code, r²SCAN+rVV10 single point with band energies, 2 runs (12 atoms, 24 k-points): 10 s (bands at 8 k-points) and 11 s (bands at 2 k-points) on 4 vCPUs.", "Our DFT code, r²SCAN single point, 2 runs (12 atoms): 8 s (24 k-points) and 15 s (120 k-points) on 4 vCPUs (AMD EPYC).", "Our DFT code, r²SCAN single point with band energies (12 atoms, 24 k-points, bands at 49 k-points): 21 s on 16 vCPUs (Intel Xeon).", "Our DFT code, r²SCAN single point with band energies (12 atoms, 24 k-points, bands at 4 k-points): 8 s on 4 vCPUs (AMD EPYC).", "Our DFT code, r²SCAN+SOC single point with band energies (12 atoms, 24 k-points, with a search for the band edges over many further k-points): 21 s on 16 vCPUs (Intel Xeon)."]}}